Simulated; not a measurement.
{"property": "adsorption energy beyond DFT", "adsorbate": "EtSH", "adsorbate_name": "ethanethiol", "adsorbate_formula": "C2H6S", "surface": "bare cubic TaN(100), distorted", "series": ["Adsorption of H2S and the thiols, RSH, on bare cubic TaN(100), distorted, changing the group R", "Adsorption of ethyl compounds, EtX, on bare cubic TaN(100), distorted, changing the head group X", "Adsorption of EtSH on the bare (100) faces of cubic nitrides and carbides, changing the compound"], "definition": "The energy of the slab with one adsorbate, less those of the relaxed clean slab and the free adsorbate, so that a negative one means binding. It has no zero-point, thermal or spin–orbit term.", "slab": "The slab was cut from the bulk crystal, with 3 atomic layers. The lowest is held at the bulk's places. The best arrangements from annealing with the learned potential PET-MAD-S were at most 0.01 eV lower in DFT. Its cell has 48 Ta and 48 N, and one adsorbate on one side, which is 0.65 per nm².", "structures": "A value beyond DFT is from single points on r²SCAN+rVV10's lattice and structures, and not at its own minimum. The structure with the adsorbate is the lowest found in which it stays whole, from poses that learned potentials proposed. Its S is bonded to 1 Ta of the surface.", "methods": {"RPA": "Exact exchange and the RPA's correlation on PBEsol's orbitals, with PAW, cutoffs of 570 eV for the orbitals and 200 eV for the response, and the DFT code's own corrections for that cutoff and for the mesh. It takes the whole slab, without spin, in a cell 22 Å high, with a shifted 2×2 mesh, and the free adsorbate in a box. The slab has Fermi–Dirac smearing of 0.1 eV.", "the functionals": "Plane-wave PAW DFT, with a dipole correction and Gaussian smearing of 0.2 eV, extrapolated to none. r²SCAN+rVV10 relaxed the slabs at a cutoff of 570 eV with a Γ-centred 3×3 mesh. rev-vdW-DF2 and vdW-DF2 each relaxed the lowest structure and its references again, with no search of its own (so a looser form may be lower in it) and with the slab scaled to its own lattice, at 510 eV (570 for vdW-DF2). The free adsorbate is in a box, at Γ with 0.01 eV of smearing, relaxed from a conformer that the learned potential OrbMol chose. The DFT code's cutoffs are the middle of a smooth edge, and its single points have its search for lower electronic states. The slab's runs have no spin."}, "known_errors": {"beyond DFT": "This sort of face and adsorbate is unchecked against measurements. In tests of convergence alone, a finer mesh or a higher response cutoff moved the RPA by 0.01 eV (1%) on average.", "the functionals": "Against 5 measured energies of small molecules on RuO₂, IrO₂ and TiN, r²SCAN+rVV10 failed our check. It missed them by 0.47 eV on average (41% of their mean), mostly binding too strongly. The other methods' errors in the energies were 31% in rev-vdW-DF2, 17% in vdW-DF2 and 36% in RPBE. None of those adsorbates had S. Against the RPA on its own structures, on Cu, Ru, Mo and TiN, r²SCAN+rVV10 bound molecules more strongly by 0.42 eV on average (44%, in 38 cases), and atoms and radicals by 0.45 eV (12%, in 17). rev-vdW-DF2 did so by 21% and 13%. In 70 random cases, two searches that were at least as thorough as this one differed by over 0.05 eV in five (by up to 1.2 eV, or about 50%), and in a sixth only one of them found a minimum with the molecule whole. So a lower structure is missed in a few per cent or more. In 25 cases, 1.3 to 2 times the area moved the energy by 0.02 eV on average (1%), and 0.19 at most. On ten metallic faces two more held layers moved CO's and O's energies by 0.06 eV on average (2%), and by 0.13 at most. "}, "notes": ["Real cubic TaN has vacancies. This perfect, thin slab distorts, which lifts one top N in four and lowers the energy by about 0.17 eV for each top Ta. That pattern is this cell's, not a measured one, and an adsorbate can change it.", "The energies here count from a higher, metastable form."], "doubts": ["Some of these results are doubtful; see the notes after them."], "adsorption_energy_eV": {"RPA": -0.97, "r²SCAN+rVV10": -1.16, "rev-vdW-DF2": -1.09, "vdW-DF2": -0.87}, "agreement": "All the methods agree on the sign.", "structure": {"about": "In Å, from the slab's nearest atom, with z along the outward normal.", "cell_ang": [[12.409, 0.0, 0.0], [0.0, 12.409, 0.0], [0.0, 0.0, 26.0]], "adsorbate": ["C 0.85 -1.46 4.73", "C 0.32 -1.45 3.31", "S 0.26 0.23 2.60", "H 0.84 -2.48 5.12", "H 1.87 -1.09 4.77", "H 0.23 -0.84 5.38", "H 0.94 -2.06 2.64", "H -0.70 -1.81 3.24", "H 1.60 0.46 2.62"], "nearest_atoms_of_the_slab": ["Ta 0.00 0.00 0.00", "N 1.66 -1.56 0.08", "N 1.61 1.59 0.09", "N -1.45 -1.57 0.48", "Ta -0.04 -3.09 -0.06", "Ta 3.31 0.07 -0.05", "N -1.54 1.58 0.26", "N 1.58 -4.66 0.11", "Ta 3.29 -3.18 -0.04", "N 4.70 1.55 0.64"]}, "notes_on_the_results": {"doubts": ["In the runs for the RPA, the DFT code warned of density in vacuum."]}, "run_times": ["the RPA on PBEsol's orbitals, in the DFT code, 2 runs (96 to 105 atoms): 456 to 474 s each on one H200.", "the RPA on PBEsol's orbitals, for the free adsorbate, in the DFT code (9 atoms): 20 s on one H200."]}